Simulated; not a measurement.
{"formula": "CsCo2Se2", "space_group": "I4/mmm", "property": "magnetic ground state among collinear orders", "method": {"name": "r²SCAN", "program": "dft", "known_error": "On insulators without a U in our tests, it told rightly whether a magnet has a net moment or is an antiferromagnet in 124 of 135, missed measured ordered moments by 0.4 μB on average, and gave an order to 9 of 22 that really have none. Its competing phases and elements may have used one too. Put on one zero, their energies agreed within 0.13 meV per atom in nine of ten, but about one magnetic run in fifty ended in another state."}, "notes": ["The moments are spins alone, and a site's is that within a sphere whose radius is about 0.4 of its atom's shortest bond.", "r²SCAN's large moments can open a gap in a chalcogenide or pnictide of Fe, Co or Ni that is really a metal, as FeSe is, though a real gap may also be over twice as wide.", "r²SCAN puts the magnetic metals Cr, Fe and Co too low in energy beside many of their compounds, so this crystal's energy above the hull may be too high."], "caution": "Some of these results are doubtful; see the notes after them.", "values": {"magnetic_order": "antiferromagnetic", "kind_of_order_is_decided_in_this_method": true, "net_moment_μB_per_formula_unit": 0.0, "site_moments_μB": {"Co": [2.09, -2.09], "Se": [0.13, -0.13, 0.0]}, "list_of_orders": [{"order": "spins opposed in none of the Co–Co pairs at 2.75 Å and all at 7.73 Å", "energy_meV_per_magnetic_atom": -0.4}, {"order": "spins opposed in none of the Co–Co pairs at 2.75 Å and half at 7.73 Å", "energy_meV_per_magnetic_atom": -0.3}, {"order": "parallel spins", "energy_meV_per_magnetic_atom": 0}, {"order": "the ground state's order (spins opposed in 1/4 of the Co–Co pairs at 2.75 Å and all at 7.73 Å)", "energy_meV_per_magnetic_atom": 14.4}, {"order": "spins opposed in all of the Co–Co pairs at 2.75 Å and all at 7.73 Å", "energy_meV_per_magnetic_atom": 229}]}, "structure": {"cell": {"a": 3.894, "c": 15.404}, "sites": [["Cs", "2a", 0, 0, 0], ["Co", "4d", 0, 0.5, 0.25], ["Se", "4e", 0, 0, 0.3464]], "relaxed_in": "r²SCAN", "starting_structure": "a calculated one from the Materials Project"}, "measured": ["The measured magnetic order is antiferromagnetic, in an A-type pattern, at 10 K, by neutron diffraction, on a single crystal (Liu et al., arXiv:1811.00243, 2018).", "A real order can be non-collinear, or repeat over a longer distance than any of the few arrangements that are calculated."], "ground_state": {"method": "r²SCAN", "program": "dft", "energy_above_hull_meV_per_atom": 68}, "notes_on_the_results": {"notes": ["By their coarse meshes of k-points, the list's energies can be several meV off.", "Spins are opposed in 1/4 of the Co–Co pairs at 2.75 Å and in half at 3.89 Å.", "This is the lowest state found from 12 collinear starts. The list's distances and energies, per Co, are from rougher runs with fewer k-points, on the structure relaxed from parallel spins. With the two compared states relaxed and with the full k-points, this state lies 15.1 meV per Co below parallel spins. The order that is lowest in the list ends 14.8 meV per Co above this one. The list leaves out further states, from +14.8 up. In the list, the states at −0.4, −0.3, 0 and +229 are metals.", "In its magnetic order, a distortion strains the crystal by up to 0.4% and shifts atoms by up to 0.09 Å, which is averaged out in the structure that is given. Before that averaging, Co has 4 Se (2 at 2.44 and 2 at 2.47 Å)."]}}